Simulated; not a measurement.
{"formula": "VC10O6N3H8", "space_group": "C2", "property": "band gap", "method": {"name": "HSE06, without phonons or spin–orbit coupling, but for the values that name the coupling", "program": "dft", "known_error": "In our tests on crystals of molecules or rare-gas atoms, HSE06's gap was 2 to 4.6 eV narrower than our G₀W₀'s and 3.8 narrower than one measured band gap, though 0.3 above one edge of absorption."}, "notes": ["HSE06's band edges were sought on its k-mesh, at points where the ground state's bands lie at or near their edges, and where its own levels pointed to a narrower gap. So a place that symmetry doesn't fix is usually taken from those bands, and is only rough.", "Coordinates of k are in the reciprocal axes of the conventional cell."], "values": {"band_gap_eV": 4.08, "gap_type": "indirect", "valence_top_at": "Γ", "conduction_bottom_at": "near k = (0.35, 0, 0.08)", "least_direct_gap_eV": 4.13, "least_direct_gap_at": "Γ", "band_gap_with_spin_orbit_eV": 4.08}, "structure": {"cell": {"a": 9.248, "b": 12.261, "c": 6.331, "beta": 131.18}, "sites": [["V", "2a", 0, -0.003, 0], ["C", "2a", 0, 0.389, 0], ["C", "2b", 0, 0.8152, 0.5], ["C", "4c", 0.0433, 0.6438, 0.4451], ["C", "4c", 0.0732, 0.2196, 0.9051], ["C", "4c", 0.0745, 0.3327, 0.8987], ["C", "4c", 0.1503, 0.1402, 0.8201], ["O", "4c", 0.1221, 0.0394, 0.85], ["O", "4c", 0.1728, 0.9224, 0.2607], ["O", "4c", 0.2313, 0.168, 0.7358], ["N", "2a", 0, 0.1674, 0], ["N", "4c", 0.068, 0.7511, 0.4131], ["H", "2a", 0, 0.4774, 0], ["H", "2b", 0, 0.9032, 0.5], ["H", "4c", 0.092, 0.5783, 0.3926], ["H", "4c", 0.1295, 0.7804, 0.3366], ["H", "4c", 0.1342, 0.3739, 0.8195]], "relaxed_in": "r²SCAN+rVV10", "starting_structure": "a measured one from the Crystallography Open Database"}, "ground_state": {"method": "r²SCAN+rVV10", "program": "dft", "energy_above_hull_meV_per_atom": 183, "band_gap_eV": 3.18, "magnetic_order": "none"}, "notes_on_the_results": {"notes": ["Spin–orbit coupling doesn't change the gap in r²SCAN on this structure, and so is taken not to change HSE06's.", "The remaining notes are on the crystal's structure and ground state.", "Its volume ends 6% smaller than in the measured structure from which it began. The calculation leaves out thermal and zero-point expansion."]}, "run_times": {"this_property": ["HSE06 single point with band energies (28 atoms, 3×3×3 k-mesh, bands at 6 k-points): 27 s on 16 vCPUs (AMD EPYC).", "r²SCAN single point (28 atoms, 36 k-points): 15 s on 4 vCPUs (AMD EPYC).", "r²SCAN single point (28 atoms, 144 k-points): 11 s on 16 vCPUs (AMD EPYC).", "r²SCAN single point with band energies (28 atoms, 36 k-points, bands at 93 k-points): 14 s on 16 vCPUs (AMD EPYC).", "r²SCAN single point with band energies, 2 runs (28 atoms, 36 k-points, bands at 15 k-points): 16 to 20 s each on 4 vCPUs (AMD EPYC).", "r²SCAN+SOC single point with band energies (28 atoms, 36 k-points, with a search for the band edges over many further k-points): 39 s on 16 vCPUs (AMD EPYC).", "Together these used 28 vCPU-minutes.", "Of these, the runs added for a study of the band edges with spin–orbit coupling (methods run: r²SCAN, r²SCAN+SOC) used 20 vCPU-minutes.", "A calculation may also rest on runs that weren't added for it."]}}